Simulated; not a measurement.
{"formula": "IrPTe", "space_group": "Pbca", "property": "effective masses", "method": {"name": "r²SCAN without spin–orbit coupling or phonons, as the bare bands' conductivity masses, averaged over each edge's carriers at 300 K", "program": "The DFT code and BoltzTraP2 26.3.1", "known_error": "In our tests against HSE06 with spin–orbit coupling, r²SCAN's mean masses were 8% off for the electrons of 12 semiconductors and 13% off for the holes of nine, which were mostly too light."}, "notes": ["A carrier's mass is the harmonic mean over directions.", "The distance to the next band is the least at one k-point, among the states within 0.1 eV of the edge.", "Coordinates of k are in the reciprocal axes of the conventional cell.", "The remaining notes are on the crystal's structure and ground state.", "A real form can lie above another if it is made at high pressure or temperature. DFT can also misrank two forms, as r²SCAN puts rutile above anatase, and hcp Co above bcc."], "caution": "The crystal's structure or ground state is in some doubt; see the notes after the results.", "values": {"electron_mass_mₑ": 0.5, "electron_masses_by_direction_mₑ": {"along c": 0.28, "along b": 0.75, "along a": 0.86}, "electron_density_of_states_mass_mₑ": 0.88, "effective_density_of_conduction_states_at_300_K_per_cm3": 2.1e+19, "conduction_bottom_at": "near k = (0.33, 0, 0)", "distance_to_the_next_conduction_band_eV": 0.17, "hole_mass_mₑ": 0.59, "hole_masses_by_direction_mₑ": {"along c": 0.43, "along a": 0.6, "along b": 0.96}, "hole_density_of_states_mass_mₑ": 1.1, "effective_density_of_valence_states_at_300_K_per_cm3": 3e+19, "valence_top_at": "near k = (0.46, 0, 0)", "distance_to_the_next_valence_band_eV": 0.0}, "structure": {"cell": {"a": 6.069, "b": 6.089, "c": 12.305}, "sites": [["Ir", "8c", 0.0209, 0.174, 0.1418], ["P", "8c", 0.123, 0.5455, 0.1898], ["Te", "8c", 0.1197, 0.2112, 0.9271]], "relaxed_in": "r²SCAN", "starting_structure": "a calculated one from the Materials Project"}, "ground_state": {"method": "r²SCAN", "program": "dft", "energy_above_hull_meV_per_atom": 36, "magnetic_order": "none"}, "notes_on_the_results": {"notes": ["The remaining notes are on the crystal's structure and ground state.", "Another structure of this formula, one built by analogy with a form of IrAsTe, in space group P2_13, lies 28 meV per atom below the crystal.", "Without spin–orbit coupling, a narrow gap in r²SCAN of a compound of Sb, Te, Hg or Tl can be too wide as well as too narrow."]}, "run_times": {"this_property": ["r²SCAN single point with band energies, 6 runs (24 atoms, 24 k-points): from 14 s (bands at 36 k-points) to 59 s (bands at 320 k-points) on 16 vCPUs (AMD EPYC), summing to 3.8 min.", "r²SCAN single point with band energies (24 atoms, 24 k-points, bands at 2 k-points): 27 s on 4 vCPUs (AMD EPYC).", "BoltzTraP2, band interpolation and Boltzmann transport (24 atoms, 8 bands, 695 irreducible k-points): 14 s on 4 vCPUs (AMD EPYC).", "Together these used 64 vCPU-minutes."]}}